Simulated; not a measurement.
{"formula": "LaTiO3", "space_group": "Pnma", "property": "lattice thermal conductivity", "of": {"temperature_K": 600}, "method": {"name": "the phonons' Boltzmann equation with three-phonon, four-phonon and isotope scattering but none by spins, and wave-like tunnelling between branches, on forces from r²SCAN+U", "program": "The DFT code, phono3py 4.13 and FourPhonon 1.3, with our own scripts for the force constants", "known_error": "Our test against measurement left out runs that failed such a check."}, "notes": ["The forces are those of its antiferromagnetic order at 0 K. Heat that the spins carry is left out, and so is their scattering of phonons. In our test at 300 K, MnF₂, MnO and MnTe, and NiO and Fe₂O₃ with a U, came out at 0.7 to 1.4 times their measured conductivities, but Cr₂O₃ at 3.4 times.", "Wavevectors q are in the reciprocal axes of the conventional cell.", "The remaining notes are on the crystal's structure and ground state.", "r²SCAN+U can choose the wrong magnetic order, or give one to a crystal that really has none.", "A U can give moments to a compound with one d electron that really has none, as it does the metal SrVO₃, and VO₂, whose ions really pair."], "caution": "Some of these results are doubtful; see the notes after them.", "values": {"conductivity_W_per_m_K": null}, "structure": {"cell": {"a": 5.639, "b": 7.962, "c": 5.62}, "sites": [["La", "4c", 0.052, 0.25, 0.492], ["Ti", "4a", 0, 0, 0], ["O", "4c", 0.4903, 0.25, 0.5851], ["O", "8d", 0.2001, 0.5425, 0.7094]], "relaxed_in": "r²SCAN+U (U = 1.4 eV on Ti)", "starting_structure": "a measured one from the Crystallography Open Database"}, "ground_state": {"method": "r²SCAN+U", "program": "dft", "energy_above_hull_meV_per_atom": 0, "magnetic_order": "antiferromagnetic"}, "notes_on_the_results": {"notes": ["The conductivity isn't settled, since the fitted force constants miss the cubic forces by 27.2%, where the limit is 25%. That is a failure of the fit, which in a magnet or a metal can come of the electrons changing their state as the atoms move.", "The solution itself came to 2.78 W/(m K), as a mean over directions. That and the figures below may be far off, and count as no values. The force constants were fitted to the forces in 70 randomly displaced supercells, with Born charges found by perturbation theory with PBEsol+U, on the crystal as relaxed in that.", "By direction, the solution came to 2.25 W/(m K) along a, 3.00 along b and 3.08 along c.", "The heat capacity is 3.11 MJ/(m³ K). In displacements as large as classical thermal motion's, the cubic forces are 21% of the harmonic ones. The strongest bonds set that figure, which says little of a loosely held atom. Over all the modes, most of which carry little heat, the phonons' widths are on average 5.1% of their frequencies. Four-phonon collisions make 7% of the scattering of those that carry the heat.", "Half of the heat is carried by phonons below 63 cm⁻¹, and nine tenths below 304, in a spectrum that reaches 650. Half is carried by free paths of over 16 nm, in modes that hold 0.61% of the heat capacity. Half is carried by phonons that are faster than 2.8 km/s, and half by those that live longer than 4.9 ps. These medians follow whichever modes still carry the heat, so more scattering can raise them.", "By frequency, in steps of 50 cm⁻¹ from zero, the shares of the heat are 36, 39, 5, 2, 4, 4, 3, 2 and 2%, with 3% above 450. By branch, counted from the lowest at each wavevector, the first 6 carry 22, 26, 23, 2, 2 and 1%, and the other 54 together 24%.", "These are the 8 modes with the largest shares of the heat on this mesh of 315 wavevectors, each with its number of equivalent wavevectors, its frequency, speed and lifetime, and their joint share: branch 3 at q = (0, 0, 1/9), ×2, 44 cm⁻¹, 6.5 km/s, 18 ps, 5.5%; branch 3 at q = (0, 1/5, 0), ×2, 50 cm⁻¹, 5.7 km/s, 10 ps, 3.3%; branch 3 at q = (0, 1/5, 1/9), ×4, 69 cm⁻¹, 5.8 km/s, 5.9 ps, 3.2%; branch 2 at q = (0, 1/5, 0), ×2, 31 cm⁻¹, 3.6 km/s, 23 ps, 3.1%; branch 2 at q = (0, 0, 1/9), ×2, 25 cm⁻¹, 3.7 km/s, 30 ps, 2.9%; branch 3 at q = (1/7, 0, 1/9), ×4, 65 cm⁻¹, 5.5 km/s, 4.9 ps, 2.3%; branch 2 at q = (1/7, 0, 1/9), ×4, 36 cm⁻¹, 3.3 km/s, 13 ps, 2.2%; branch 2 at q = (1/7, 1/5, 1/9), ×8, 43 cm⁻¹, 2.9 km/s, 9.5 ps, 2.2%. The modes nearest Γ also stand for the longer waves that the mesh misses, so their shares, and those of the lowest frequencies, depend on the mesh.", "It would be 6% higher without four-phonon scattering, the same with one isotope of each element, and the same by relaxation times, which treat every collision as resisting the flow. Tunnelling between modes gives 25% of it, or 0.70 W/(m K), which is left out of the shares of the heat above. Tunnelling isn't calculated again for any figure in grains, with one isotope or without four-phonon scattering. Our own correction for the longest sound waves, which phono3py's mesh samples poorly, gives 12% of the conductivity. In grains of 100 nm, whose walls scatter every phonon, it is 2.35 W/(m K), or 85% as much.", "At 600 K its phonons are strongly damped. Heat then also shifts their frequencies, which is left out, and can change the value by a third or more.", "A separate calculation of its harmonic spectrum, by frozen waves, found no imaginary mode at its own wavevectors.", "The remaining notes are on the crystal's structure and ground state.", "The lowest calculated mixture of competing phases rests on the fitted energy of Ti, with which that metal's compounds are usually off by 0.1 eV for each of its atoms, and seldom by over 0.3. Alloys and other metal-rich compounds of Ti are left out in r²SCAN+U, and one of them might lower the mixture."]}, "run_times": {"this_property": ["Drawing of randomly displaced supercells: 2 s on 4 vCPUs (AMD EPYC).", "r²SCAN+U single point, 71 runs (spin-polarised): from 58 s (60 atoms, 2×2×2 k-mesh) to 13 min (100 atoms, 12 k-points) on 16 vCPUs, summing to 5.9 h.", "r²SCAN+U single point, 3 runs (100 atoms, spin-polarised): from 19 min (2×2×2 k-mesh) to 22 min (6 k-points) on 32 vCPUs, summing to 62 min.", "r²SCAN+U single point, with its SCF unconverged, 2 runs (100 atoms, spin-polarised): 11 min (6 k-points) and 19 min (2×2×2 k-mesh) on 16 vCPUs (AMD EPYC).", "PBEsol+U single point, 4 runs (20 atoms, spin-polarised): from 6 s (24 k-points, light settings) to 15 s (36 k-points) on 4 vCPUs (AMD EPYC), summing to 42 s.", "PBEsol+U single point (20 atoms, 150 k-points, spin-polarised): 14 s on 16 vCPUs (AMD EPYC).", "PBEsol+U search for the lowest filling of the orbitals, 2 runs (20 atoms, 18 k-points, spin-polarised, light settings): 6 to 27 s each on 4 vCPUs (AMD EPYC).", "PBEsol+U relaxation (20 atoms, 36 k-points, spin-polarised, 10 steps): 47 s on 16 vCPUs (AMD EPYC).", "PBEsol+U single point with band energies, 3 runs (20 atoms, 150 k-points, spin-polarised): from 12 s (bands at 10 k-points) to 26 s (bands at 38 k-points) on 16 vCPUs (AMD EPYC), summing to 57 s.", "PBEsol+U DFPT permittivity and Born charges with their ground state (20 atoms, 72 k-points, 288-point k-mesh for the field's response in a reduced basis, spin-polarised): 9.1 min on 16 vCPUs (AMD EPYC).", "phono3py and FourPhonon, phonon Boltzmann transport with three-phonon scattering and randomly sampled four-phonon processes, after a fit of force constants to given forces (20 atoms, 315 three-phonon q-points): 2.6 min on 16 vCPUs (AMD EPYC).", "Together these used 139 vCPU-hours."]}}